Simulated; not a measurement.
{"material": "Pmmn Ag₃Sn(001) on Im-3m Ta(100)", "family": "joints between two conductors", "design": {"substrate": "Ta", "film": "Ag3Sn", "fit": 1}, "method": "One abrupt interface between two stoichiometric slabs in vacuum, at 0 K, with the film strained to the substrate. Indices are on the axes of each space group's standard setting. Each crystal was relaxed beforehand in r²SCAN+rVV10 in VASP. The learned potential PET-MAD ranked its faces and endings, and with D3 chose the arrangement, and but for magnetic metals and some other magnets set the film's thinning and inner displacements and each slab's far face, which DFT holds as they are. r²SCAN+rVV10 in our DFT code (PAW, 480 eV, dipole correction) relaxed up to 6 Å on each side of the interface, and the same atoms of each slab alone, for up to three pairs of endings. The values are those of the pair with the highest work of separation less the cost of its two cuts, which is the potential's less what the bare slabs gain in DFT.", "check_against_measurements": {"summary": "The works were compared with published values for 30 pairs. The 6 pairs of solid elements, whose values rest on estimated surface energies, were 0.27 J/m² off (root mean square), but the 24 of a metal on a carbide, nitride or boride, mostly measured as liquid drops and then raised by 28% (the median by which the solid metals' calculated surface energies exceed their liquids' measured surface tensions), were 1.3 J/m² too high on average, and their differences hardly beat predicting none (1.15 against 1.26 J/m²). The work functions of 41 faces, nearly all of elements, were 0.31 eV off, and 0.11 eV too low on average. Works between other compounds, and the distance, are unchecked. About a fifth of the library was added after this comparison: most of its magnets, ordered alloys and semimetals, every crystal of over 24 atoms, and those with Pr, Nd or a noble gas.", "properties": {"work of separation": {"bar": "missed, with an error in a change of 1.18 J/m², against a bar of 0.45 and 1.44 for predicting no change", "least_change_taken_as_resolved": "1.45 J/m²"}, "contact potential": {"bar": "missed, with an error in a change of 0.41 eV, against a bar of 0.30 and 0.82 for predicting no change", "least_change_taken_as_resolved": "0.45 eV"}}}, "warnings": ["Nothing tests how far the two crystals would react in time, or whether this interface could be grown. Other faces, endings or oxygen contents can give very different values."], "caution": "Some of these results are doubtful; see the notes after them.", "substrate": {"formula": "Ta", "space_group": "Im-3m", "lattice_lengths_A": [3.294, 3.294, 3.294], "face": "(100)", "cells_in_the_ending": 1, "outer_planes_before_relaxing": "Ta, Ta at 1.6 Å", "bare_work_function_eV": 3.95}, "film": {"formula": "Ag3Sn", "space_group": "Pmmn", "lattice_lengths_A": [4.764, 6.022, 5.165], "face": "(001)", "cells_in_the_ending": 1, "outer_planes_before_relaxing": "AgSn, Ag₂ at 0.9 Å, Ag₂ at 2.6 Å", "on_the_relaxed_bare_face": "each element's outermost atom lies at a depth of 0.0 Å for Sn and 0.3 Å for Ag", "note": "The lattice lengths are the unstrained crystal's, and the bare levels the strained film's.", "bare_work_function_eV": 4.39}, "fit": "3 cells of Ag₃Sn(001) on 8 of Ta(100), with [100] along [01-1], in 86.8 Å² and 128 atoms; the film is strained by +3.1% and −2.2% in the plane and −0.6% along its normal", "values": {"work_of_separation_J_per_m2": 3.04, "shortest_distance_across_A": 2.8, "contact_potential_eV": 0.44}, "standard_errors": {}, "definitions": {"work_of_separation_J_per_m2": "The energy to part the interface into two relaxed slabs, with the film still strained.", "shortest_distance_across_A": "The shortest distance between an atom of the substrate and one of the film.", "contact_potential_eV": "The film's work function less the substrate's, on the bare faces that join."}, "search": ["the learned potential PET-MAD, with D3's dispersion, relaxed 32 placings, and has a work of separation of 3.18 J/m² for this one", "Ag₃Sn ends, before relaxing and in one cell of its face, in AgSn, Ag₂ at 0.9 Å, Ag₂ at 2.6 Å"], "other_endings": [], "bonding": "shortest distance across 2.80 Å (Ag–Ta, the film's atom first); contacts within 1.17 times their covalent radii and 0.7 Å of both atoms' shortest: Ag–Ta 28.8 per nm² at 2.80–3.37 Å, Sn–Ta 17.3 per nm² at 2.82–3.24 Å", "structure": {"cell_A": [[3.294, 3.294, 0.0], [-13.176, 13.176, 0.0], [0.0, 0.0, 38.4]], "symbols": "Ta Ta Ta Ta Ta Ta Ta Ta Ta Ta Ta Ta Ta Ta Ta Ta Ta Ta Ta Ta Ta Ta Ta Ta Ta Ta Ta Ta Ta Ta Ta Ta Ta Ta Ta Ta Ta Ta Ta Ta Ta Ta Ta Ta Ta Ta Ta Ta Ta Ta Ta Ta Ta Ta Ta Ta Sn Ag Ag Ag Ag Ag Ag Sn Sn Ag Ag Ag Ag Ag Ag Sn Sn Ag Ag Ag Ag Ag Ag Sn Sn Ag Ag Ag Ag Ag Ag Sn Sn Ag Ag Ag Ag Ag Ag Sn Sn Ag Ag Ag Ag Ag Ag Sn Sn Ag Ag Ag Ag Ag Ag Sn Sn Ag Ag Ag Ag Ag Ag Sn Sn Ag Ag Ag Ag Ag Ag Sn", "substrate_atoms": 56, "positions_from_the_learned_potential_A": [[-6.59, 13.18, 6.52], [-8.24, 11.53, 7.96], [-6.59, 13.17, 9.62], [-8.24, 11.53, 11.3], [-6.59, 13.17, 12.94], [-8.24, 11.53, 14.6], [-6.6, 13.18, 16.1], [-9.89, 13.18, 6.52], [-8.24, 14.82, 7.96], [-9.88, 13.17, 9.62], [-11.53, 11.53, 11.3], [-9.89, 13.18, 12.93], [-8.23, 14.81, 14.58], [-9.93, 13.22, 16.18], [-3.3, 9.88, 6.52], [-4.95, 8.23, 7.96], [-3.3, 9.88, 9.62], [-4.94, 8.24, 11.3], [-6.59, 6.59, 12.95], [-4.92, 8.22, 14.63], [-6.66, 6.68, 16.16], [-6.59, 9.88, 6.52], [-4.95, 11.53, 7.96], [-6.59, 9.88, 9.62], [-4.94, 11.53, 11.3], [-6.58, 9.87, 12.93], [-4.96, 11.54, 14.58], [-6.56, 9.83, 16.17], [-0.01, 6.59, 6.52], [-1.65, 4.94, 7.96], [-0.0, 6.59, 9.62], [-1.65, 4.94, 11.3], [-3.29, 3.29, 12.94], [-1.65, 4.94, 14.59], [-3.3, 3.3, 16.14], [-3.3, 6.59, 6.52], [-1.65, 8.23, 7.96], [-3.3, 6.59, 9.62], [-1.65, 8.24, 11.3], [-3.29, 6.59, 12.95], [-4.96, 4.97, 14.62], [-3.23, 6.53, 16.13], [3.29, 3.29, 6.52], [1.64, 1.64, 7.96], [-9.88, 16.47, 9.62], [1.65, 1.65, 11.3], [-9.88, 16.47, 12.95], [1.63, 1.67, 14.63], [-13.1, 13.11, 16.16], [-0.01, 3.29, 6.52], [1.64, 4.94, 7.96], [-0.0, 3.29, 9.62], [1.65, 4.94, 11.3], [0.0, 3.29, 12.96], [-1.63, 1.63, 14.62], [-0.07, 3.36, 16.13], [-6.06, 9.33, 31.88], [-3.86, 7.13, 31.62], [-3.34, 9.91, 31.02], [-1.08, 7.65, 31.02], [-4.98, 8.25, 29.26], [-2.74, 6.0, 29.26], [-4.41, 10.97, 28.48], [-2.22, 8.78, 28.45], [-6.06, 9.32, 26.69], [-3.86, 7.13, 26.68], [-3.31, 9.88, 25.85], [-1.11, 7.67, 25.85], [-4.96, 8.22, 24.16], [-2.76, 6.04, 24.16], [-4.41, 10.97, 23.33], [-2.21, 8.78, 23.32], [-6.01, 9.28, 21.71], [-4.06, 7.35, 21.41], [-6.75, 6.78, 19.81], [-1.39, 7.97, 20.85], [-4.84, 8.17, 17.91], [-2.79, 6.09, 19.14], [-5.0, 11.56, 17.85], [-5.09, 5.1, 17.85], [-1.67, 4.94, 31.88], [0.53, 2.74, 31.62], [1.05, 5.51, 31.02], [-9.87, 16.43, 31.02], [-0.59, 3.86, 29.26], [-11.52, 14.79, 29.26], [-0.02, 6.58, 28.48], [2.18, 4.38, 28.45], [-1.66, 4.93, 26.69], [0.53, 2.74, 26.68], [1.08, 5.49, 25.85], [3.28, 3.28, 25.85], [-0.56, 3.83, 24.16], [1.63, 1.64, 24.16], [-0.02, 6.58, 23.33], [2.18, 4.38, 23.32], [-1.65, 4.93, 21.52], [0.75, 2.53, 21.41], [1.39, 5.19, 20.84], [-13.0, 13.02, 19.81], [-0.5, 3.8, 19.14], [1.57, 1.75, 17.92], [-3.29, 3.3, 18.97], [-1.5, 1.5, 17.85], [-10.45, 13.72, 31.88], [-8.25, 11.52, 31.62], [-7.73, 14.3, 31.02], [-5.47, 12.04, 31.02], [-9.38, 12.65, 29.26], [-7.13, 10.4, 29.26], [-8.8, 15.36, 28.48], [-6.61, 13.17, 28.45], [-10.45, 13.72, 26.69], [-8.25, 11.52, 26.68], [-7.7, 14.27, 25.85], [-5.5, 12.07, 25.85], [-9.35, 12.62, 24.16], [-7.15, 10.43, 24.16], [-8.8, 15.36, 23.33], [-6.6, 13.17, 23.32], [-10.49, 13.76, 21.71], [-8.25, 11.51, 21.27], [-7.7, 14.26, 20.75], [-5.51, 12.06, 20.75], [-9.89, 13.16, 19.23], [-6.6, 9.87, 19.23], [-8.21, 14.78, 17.85], [-8.24, 11.53, 17.81]], "relaxed_positions_A": [[-6.59, 13.18, 6.52], [-8.24, 11.53, 7.96], [-6.59, 13.17, 9.62], [-8.24, 11.53, 11.3], [-6.59, 13.18, 12.97], [-8.24, 11.53, 14.62], [-6.59, 13.18, 16.11], [-9.89, 13.18, 6.52], [-8.24, 14.82, 7.96], [-9.88, 13.17, 9.62], [-11.53, 11.53, 11.3], [-9.89, 13.18, 12.96], [-8.23, 14.81, 14.58], [-9.95, 13.24, 16.18], [-3.3, 9.88, 6.52], [-4.95, 8.23, 7.96], [-3.3, 9.88, 9.62], [-4.94, 8.24, 11.3], [-6.59, 6.59, 12.98], [-4.92, 8.21, 14.63], [-6.68, 6.68, 16.17], [-6.59, 9.88, 6.52], [-4.95, 11.53, 7.96], [-6.59, 9.88, 9.62], [-4.94, 11.53, 11.3], [-6.58, 9.88, 12.96], [-4.95, 11.54, 14.58], [-6.53, 9.82, 16.18], [-0.01, 6.59, 6.52], [-1.65, 4.94, 7.96], [-0.0, 6.59, 9.62], [-1.65, 4.94, 11.3], [-3.29, 3.29, 12.94], [-1.65, 4.94, 14.54], [-3.3, 3.29, 16.16], [-3.3, 6.59, 6.52], [-1.65, 8.23, 7.96], [-3.3, 6.59, 9.62], [-1.65, 8.24, 11.3], [-3.3, 6.6, 12.97], [-4.95, 4.95, 14.63], [-3.21, 6.51, 16.15], [3.29, 3.29, 6.52], [1.64, 1.64, 7.96], [-9.88, 16.47, 9.62], [1.65, 1.65, 11.3], [-9.88, 16.47, 12.98], [1.62, 1.67, 14.63], [-13.09, 13.09, 16.17], [-0.01, 3.29, 6.52], [1.64, 4.94, 7.96], [-0.0, 3.29, 9.62], [1.65, 4.94, 11.3], [0.01, 3.29, 12.97], [-1.64, 1.64, 14.63], [-0.08, 3.38, 16.15], [-6.05, 9.33, 31.96], [-3.85, 7.13, 31.7], [-3.33, 9.91, 31.1], [-1.07, 7.65, 31.1], [-4.98, 8.26, 29.34], [-2.73, 6.01, 29.34], [-4.4, 10.97, 28.56], [-2.21, 8.78, 28.53], [-6.05, 9.33, 26.77], [-3.85, 7.13, 26.76], [-3.3, 9.88, 25.93], [-1.1, 7.68, 25.93], [-4.95, 8.23, 24.23], [-2.75, 6.04, 24.24], [-4.4, 10.98, 23.41], [-2.2, 8.78, 23.4], [-6.01, 9.3, 21.77], [-4.06, 7.35, 21.49], [-6.75, 6.76, 19.89], [-1.39, 7.97, 20.92], [-4.87, 8.17, 18.0], [-2.82, 6.11, 19.19], [-4.96, 11.54, 17.87], [-5.08, 5.08, 17.87], [-1.66, 4.94, 31.96], [0.54, 2.74, 31.7], [1.06, 5.52, 31.1], [-9.86, 16.43, 31.1], [-0.58, 3.87, 29.34], [-11.51, 14.79, 29.34], [-0.01, 6.58, 28.56], [2.19, 4.39, 28.53], [-1.65, 4.94, 26.77], [0.54, 2.74, 26.76], [1.09, 5.49, 25.93], [3.29, 3.29, 25.93], [-0.56, 3.84, 24.23], [1.64, 1.65, 24.24], [-0.01, 6.59, 23.41], [2.19, 4.39, 23.4], [-1.65, 4.94, 21.56], [0.76, 2.53, 21.49], [1.38, 5.2, 20.92], [-13.0, 13.01, 19.89], [-0.48, 3.77, 19.19], [1.58, 1.72, 18.0], [-3.3, 3.29, 19.03], [-1.51, 1.51, 17.87], [-10.44, 13.73, 31.96], [-8.24, 11.52, 31.7], [-7.72, 14.3, 31.1], [-5.46, 12.04, 31.1], [-9.37, 12.65, 29.34], [-7.12, 10.4, 29.34], [-8.79, 15.37, 28.56], [-6.6, 13.17, 28.53], [-10.44, 13.72, 26.77], [-8.24, 11.52, 26.76], [-7.69, 14.27, 25.93], [-5.5, 12.07, 25.93], [-9.34, 12.62, 24.23], [-7.15, 10.43, 24.24], [-8.79, 15.37, 23.41], [-6.6, 13.17, 23.4], [-10.47, 13.75, 21.77], [-8.24, 11.52, 21.42], [-7.69, 14.27, 20.84], [-5.5, 12.08, 20.84], [-9.86, 13.14, 19.28], [-6.63, 9.91, 19.28], [-8.23, 14.81, 17.87], [-8.23, 11.53, 17.8]], "largest_force_eV_per_A": 0.058}, "notes_on_the_results": {"warnings": ["The joined cell has rearranged, moving an atom of Sn in Ag₃Sn by 2.4 Å, and another search could end elsewhere."]}, "run_times": ["structure search with the learned potential PET-MAD and D3 (128 atoms): 173 s on 16 vCPUs (AMD EPYC).", "r²SCAN+rVV10 relaxation of a slab in our DFT code, 3 runs (56 to 128 atoms): 102 to 588 s each on 16 vCPUs (Intel Xeon).", "r²SCAN+rVV10 single point of a slab in our DFT code, 3 runs (56 to 128 atoms): 106 to 454 s each on 16 vCPUs (Intel Xeon)."]}